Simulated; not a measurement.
{"subject": "Segregation of N as an interstitial to the coincidence interface of tetragonal WSi2(110) with Ti-terminated TiN(111)", "series": ["Guests as interstitials at the coincidence interface of tetragonal WSi2(110) with Ti-terminated TiN(111), in which the guest changes", "N as an interstitial at the interfaces of WSi2 (C11b), in which the other material or the faces that meet changes"], "method": "Plane-wave PAW r²SCAN, at a cutoff of 510 eV, with no spin–orbit coupling, zero-point energy or entropy. The periodic cell has 135 sites and one guest for every 0.71 nm² of the interface, 9.0 Å from its images. Its size is fixed, and its second interface, whose atoms are held, is 13.6 Å away across the WSi2. The learned potential PET-MAD proposed forms at the interface from 66 starts. r²SCAN relaxed 6 of those forms, mostly the likeliest to be lowest. The perfect crystal, in a cell of 81 sites, was searched likewise. Throughout, the perfect crystal included, the guest is an added atom. It may prefer another sort of site, which isn't compared here. A guest beside a vacancy wasn't tried, and a large one may lie lower there. Nor was it tried on the sites of the TiN or inside that, where it may lie lower. Relaxations ran to 0.015 eV/Å, looser than the program's default, on 6 k-points with a Gaussian smearing of 0.25 eV. Each energy is a single point on 35 k-points, at a smearing of 0.15 eV, with a search for lower electronic states, extrapolated to no smearing. In those the program solves a few k-points and interpolates to the rest, which isn't its default, and the search's trials take a coarser mesh. The other cells' meshes are about as dense. The other methods are such single points on r²SCAN's lowest structures, scaled to their own volume of WSi2: PBEsol (480 eV, lengths × 0.9988) and RPBE (480 eV, lengths × 1.011). Neighbours are an element's atoms up to 1.25 times as far as its nearest. A segregation energy is a form's energy less that of the guest's lowest form in the perfect crystal, so a negative one means that the interface binds it. The perfect crystal's lowest form was also relaxed in r²SCAN in a cell of 432 sites. That changes its lowest energy by -0.07 eV in r²SCAN, -0.06 eV in PBEsol and -0.06 eV in RPBE, and the segregation energies count from there. Whether the guest would dissolve or precipitate isn't tested.", "known_errors": "In our tests on 6 cases at interfaces, twice the area moved the lowest segregation energy by 0.04 eV on average (8% of the mean size, and at most 0.11 eV), and the change in the work of separation by 0.07 eV on average (8% of the mean size, and at most 0.18 eV). Harder searches on other potentials found a form over 0.05 eV lower, in the bulk or at the interface, in none of 20 random cases, and on the faces in 4 of 20. None of those tests had a compound wire or SiO2. An added guest in a conducting compound has many forms. In MoSi2 and WSi2 a defect's energy can converge slowly with the cell's size. So a weak binding's sign may differ at a lower coverage. ", "lab_check": "Too few measurements could be compared to pass or fail our segregation energies at interfaces. Against the only one, a loosely measured enthalpy at Al's interface with Al₂O₃, r²SCAN bound the guest too weakly, by 57% of the measured size.", "clean_interface": {"method": "r²SCAN", "surface_cells_of_wire_and_partner": [4, 9], "angle_between_their_shortest_lattice_vectors_deg": 0.2, "wire_strain_percent": 0, "partner_principal_strains_percent": [1.2, 0.4], "wire_thickness_A": 13.6, "partner_thickness_A": 9.6, "wire_atoms_in_a_full_layer": 12, "wire_atoms_added_at_the_interface": 0, "wires_outer_layers": [{"atoms": 12, "spacing_from_the_partners_first_layer_A": 2.34}], "pairs_across_the_interface": {"Si-N": {"shortest_A": 3.49}, "Si-Ti": {"shortest_A": 2.46, "within_3.25_A": {"pairs_per_nm2": 19.7, "mean_A": 2.66}}, "W-N": {"shortest_A": 3.62}, "W-Ti": {"shortest_A": 2.55, "within_3.86_A": {"pairs_per_nm2": 26.8, "mean_A": 3.32}}}, "work_of_separation_J_m2": 4.49, "work_of_parting_one_layer_within_the_wire_J_m2": 4.3, "found_by": "learned potentials' searches over translations and the number of the wire's formula units, with the lowest forms relaxed in r²SCAN. The orientation and termination were chosen, and the interface was kept sharp."}, "in_the_perfect_crystal": [{"form": "interstitial", "r²SCAN": {"nearest_site_of_the_clean_cell_A": 1.66, "guest_to_neighbours_A": {"Si": [1.76, 1.76], "W": [2.04, 2.04]}, "guest_Voronoi_volume_A3": 8.5, "largest_move_of_the_host_A": 0.22, "guest_Bader_charge_e": -2.21}}, {"form": "interstitial", "r²SCAN": {"nearest_site_of_the_clean_cell_A": 1.42, "guest_to_neighbours_A": {"Si": [1.72, 1.72], "W": [1.98, 2.38, 2.38]}, "guest_Voronoi_volume_A3": 9.6, "largest_move_of_the_host_A": 0.38, "guest_Bader_charge_e": -2.15, "above_the_lowest_eV": 0.58}}], "at_the_interface": [{"form": "interstitial, 0.1 Å from the plane, towards the TiN", "such_places_per_nm2": 2.82, "r²SCAN": {"nearest_site_of_the_clean_cell_A": 1.61, "guest_to_neighbours_A": {"Si": [1.75], "Ti": [1.98, 2.06, 2.07], "W": [2.17]}, "guest_Voronoi_volume_A3": 9.1, "largest_move_of_the_host_A": 0.15, "guest_Bader_charge_e": -1.99, "segregation_energy_eV": -3.89}}, {"form": "interstitial, on the plane", "such_places_per_nm2": 2.82, "r²SCAN": {"nearest_site_of_the_clean_cell_A": 1.75, "guest_to_neighbours_A": {"Ti": [1.9, 2.07, 2.08], "Si": [1.94], "W": [2.01]}, "guest_Voronoi_volume_A3": 9.1, "largest_move_of_the_host_A": 0.26, "guest_Bader_charge_e": -1.85, "segregation_energy_eV": -3.58}}, {"form": "interstitial, on the plane", "such_places_per_nm2": 2.82, "r²SCAN": {"nearest_site_of_the_clean_cell_A": 1.6, "guest_to_neighbours_A": {"Si": [1.74], "Ti": [1.96, 2.07, 2.09], "W": [2.17]}, "guest_Voronoi_volume_A3": 8.9, "largest_move_of_the_host_A": 0.17, "guest_Bader_charge_e": -1.98, "segregation_energy_eV": -3.55}}, {"form": "interstitial, 0.2 Å from the plane, towards the TiN", "such_places_per_nm2": 1.41, "r²SCAN": {"nearest_site_of_the_clean_cell_A": 1.68, "guest_to_neighbours_A": {"Si": [1.76], "Ti": [1.94, 2.04, 2.04], "W": [2.16]}, "guest_Voronoi_volume_A3": 9.0, "largest_move_of_the_host_A": 0.08, "guest_Bader_charge_e": -1.97, "segregation_energy_eV": -3.46}}, {"form": "interstitial, 0.2 Å from the plane, towards the TiN", "such_places_per_nm2": 1.41, "r²SCAN": {"nearest_site_of_the_clean_cell_A": 1.76, "guest_to_neighbours_A": {"Ti": [1.89, 2.01, 2.01], "W": [2.0], "Si": [2.04]}, "guest_Voronoi_volume_A3": 9.1, "largest_move_of_the_host_A": 0.18, "guest_Bader_charge_e": -1.73, "segregation_energy_eV": -3.42}}, {"form": "interstitial, on the plane", "such_places_per_nm2": 2.82, "r²SCAN": {"nearest_site_of_the_clean_cell_A": 1.74, "guest_to_neighbours_A": {"Si": [1.91], "Ti": [1.94, 2.06, 2.07], "W": [2.01], "N": [2.38]}, "guest_Voronoi_volume_A3": 8.9, "largest_move_of_the_host_A": 0.27, "guest_Bader_charge_e": -1.86, "segregation_energy_eV": -3.28}}], "lowest_form": {"segregation_energy_eV": {"r²SCAN": -3.89, "PBEsol": -3.56, "RPBE": -3.4}, "agreement": "The methods agree on the sign. In r²SCAN, PBEsol and RPBE the interface binds the guest. They span 0.49 eV, or 13% of the largest."}, "cohesion": {"method": "The cell is parted between its two materials by 13 Å of vacuum, with a dipole correction, and relaxed. The change in the work of separation is the guest's energy on the faces less that in its lowest form at the interface (Rice and Wang's measure), so a positive one strengthens it and a negative one embrittles it. This is ideal brittle parting, with no plasticity, and it matters only as far as the guest gathers there. r²SCAN relaxed 5 of the potential's forms on the faces. The two materials stay joined at the cell's second interface.", "lab_check": "This sort missed its lab check, of the sign of a guest's effect on adhesion. With the guest in the lowest form that counted on either face, r²SCAN (in some cases r²SCAN+rVV10) had the right sign in 12 of 13 cases where it lowers a measured adhesion, and in 6 of 11 where it raises one (3 of 11 before we found values on oxides' faces unsound, and stopped counting them). With the guest kept on the wire's face those were 9 of 13 and 9 of 11. Most of the measurements are loose, and a bare face can be far more reactive than a real one.", "doubts": ["Some of these results are doubtful; see the notes after them."], "with_the_guest_on_the_face_of_the_wire": {"form": "added, 0.8 Å beyond the outermost plane of the face of WSi2", "r²SCAN": {"guest_to_neighbours_A": {"Si": [1.74, 1.74], "W": [2.39, 2.4]}, "largest_move_of_the_host_A": 0.24, "guest_Bader_charge_e": -2.11, "change_in_work_function_eV": 0.22, "segregation_energy_eV": -4.68}, "change_in_work_of_separation_eV_per_guest": {"r²SCAN": -0.79, "PBEsol": -0.59, "RPBE": -0.76}, "at_this_coverage": {"r²SCAN": {"J_m2": -0.18, "percent_of_the_clean_work": -4.0}}, "agreement": "The methods agree on the sign. In r²SCAN, PBEsol and RPBE it lowers the work of this parting, which isn't the easiest. They span 0.20 eV, or 25% of the largest."}, "with_the_guest_on_the_face_of_the_other_material": {"form": "added, 1.1 Å beyond the outermost plane of the face of TiN", "r²SCAN": {"guest_to_neighbours_A": {"Ti": [1.93, 1.93, 1.93]}, "largest_move_of_the_host_A": 0.15, "guest_Bader_charge_e": -1.51, "change_in_work_function_eV": 0.16, "segregation_energy_eV": -5.83}, "change_in_work_of_separation_eV_per_guest": {"r²SCAN": -1.94, "PBEsol": -1.78, "RPBE": -2.02}, "at_this_coverage": {"r²SCAN": {"J_m2": -0.44, "percent_of_the_clean_work": -9.8}}, "agreement": "The methods agree on the sign. In r²SCAN, PBEsol and RPBE it lowers the work of separation of the interface. They span 0.24 eV, or 12% of the largest."}, "notes_on_the_results": {"doubts": ["In r²SCAN, PBEsol and RPBE, on the faces, the cell without the guest is magnetic, and the guest can change its moments.", "The clean WSi2 parts more easily within itself, so this isn't where the joint would break, and its own atoms may also gain by staying on the other face."]}}, "structure": {"about": "The lowest form at the interface, relaxed in r²SCAN, in Å, from the guest outwards. The interface is normal to z.", "cell": [[9.029, 0.0, 0.0], [4.46, 7.851, 0.0], [1.113, 0.648, 23.214]], "atoms": "N 0.00 0.00 0.00; Si 0.03 -1.09 -1.38; Ti -0.02 1.53 1.25; Ti 1.49 -0.98 1.03; Ti -1.49 -0.98 1.04; W 0.00 1.70 -1.34; Si 2.38 0.28 -1.24; Si -2.38 0.29 -1.24; N 1.53 0.73 2.24; N -1.55 0.73 2.25; N 0.01 -1.89 2.15; Ti -0.01 -0.16 3.44; W -2.23 -2.28 -1.39; W 2.28 -2.29 -1.40; Ti 2.98 1.63 1.00; Ti -3.02 1.62 1.01; Ti 0.00 -3.65 0.96; W 1.13 -0.31 -3.60; Si -1.12 0.99 -3.54; Si 0.05 -3.60 -1.52; Si 2.27 2.98 -1.25; Si -2.28 2.99 -1.23; N -0.03 3.36 2.21; Si -1.13 -1.62 -3.63; N -3.03 -1.89 2.16; N 3.04 -1.88 2.16; Si 1.11 2.30 -3.56; Ti 1.50 2.50 3.41; Ti -1.55 2.50 3.41; Ti 3.01 -0.14 3.38; Ti -3.02 -0.14 3.37; Ti -1.50 -2.76 3.32; Ti 1.52 -2.76 3.33; Ti -4.51 -1.00 0.92; Si 1.16 -2.92 -3.64; Ti -3.01 -3.65 1.00; Si -4.52 -1.00 -1.56; N -0.01 1.61 4.66; N 1.53 -1.01 4.62; N -1.53 -1.01 4.62; N 2.97 3.35 2.16; W -3.37 -0.31 -3.64; W 4.51 1.66 -1.38; Si 3.38 1.00 -3.59; N 4.50 0.74 2.15; W -1.15 3.61 -3.60; Si 3.38 -1.63 -3.66; N 3.00 1.60 4.61; Si -3.36 -2.94 -3.59; N -3.04 1.60 4.61; N 0.02 -3.63 4.58; Si -4.51 -3.54 -1.23; Si 0.02 -0.96 -5.87; W -0.01 1.64 -5.87; Ti 0.01 -1.86 5.82; Ti 4.49 2.49 3.32; W 3.35 3.61 -3.63; Ti -1.51 0.75 5.90; Ti 1.49 0.74 5.91; Ti -4.50 -2.76 3.37; Si 2.24 0.33 -5.87; Si -2.26 0.34 -5.88; N -4.52 -1.01 4.62; N -3.00 -3.61 4.62; W -2.24 -2.28 -5.88; W 2.27 -2.29 -5.88; Ti -0.03 3.35 5.91; Ti -3.00 -1.88 5.85; Ti 3.01 -1.88 5.86; Si 0.01 -3.60 -5.89; Si -2.26 2.95 -5.86; Si 2.24 2.95 -5.88; Si 5.63 2.30 -3.59; N 0.00 -0.13 7.07; Ti -5.97 -3.64 1.04; N 6.00 3.36 2.16; Ti 2.96 3.35 5.81; Ti 4.51 0.75 5.85; Si -4.50 -0.97 -5.88; W 4.51 1.64 -5.88; N 1.49 2.49 7.07; N -1.53 2.49 7.07; N 1.53 -2.74 7.00; N -1.51 -2.74 7.01; N 3.00 -0.13 7.08; N -3.02 -0.13 7.07; Si -4.50 -3.61 -5.87; W 1.13 -0.33 -8.14; Si -1.12 0.99 -8.13; Ti -1.50 -1.02 8.18; N -5.99 -3.61 4.62; Si -1.12 -1.65 -8.15; Ti 1.49 -1.03 8.22; Ti 0.00 1.63 8.27; Si 1.11 2.29 -8.13; N 4.49 2.47 7.01; Si 1.15 -2.95 -8.14; Ti 0.01 -3.62 7.97; W -3.38 -0.33 -8.13; N -4.50 -2.75 7.08; Ti -3.04 1.63 8.18; Si 3.39 0.99 -8.15; Ti 3.00 1.64 8.22; W -1.15 3.60 -8.14; Ti 6.01 3.35 5.81; Si -3.41 2.29 -8.15; Si -3.35 -2.95 -8.15; Ti -2.96 -3.62 8.22; Ti -4.53 -1.01 8.30; W 3.36 3.60 -8.15; Si -5.64 -1.64 -8.14; Si 0.01 -0.99 -10.42; Si -0.03 -0.98 10.46; W 0.00 1.64 -10.39; Si -2.27 0.31 -10.37; Si 2.26 0.32 -10.43; Ti -6.03 -3.62 8.22; W 2.24 0.31 10.58; W -2.26 0.31 10.61; Si -0.04 1.60 10.74; W 2.26 -2.31 -10.38; W -2.24 -2.30 -10.42; Si -2.29 -2.25 10.43; Si 2.32 -2.28 10.44; Si -2.28 2.94 -10.42; Si 0.02 -3.61 -10.47; Si 2.20 2.91 10.46; Si -2.28 2.88 10.46; Si 2.25 2.94 -10.46; W 0.02 -3.62 10.53; Si -4.49 -0.98 -10.36; W 4.50 1.63 -10.42; Si 4.52 1.55 10.43; Si -4.50 -0.99 10.76; Si -4.49 -3.61 -10.42; W -4.50 -3.63 10.58"}, "run_times": ["relaxations with the learned potential PET-MAD, which propose the guest's sites, 3 runs (81 to 135 atoms): 165 to 246 s each on 16 vCPUs (AMD EPYC).", "r²SCAN relaxation, 15 runs (81 to 136 atoms): 79 to 445 s each on 8 vCPUs (AMD EPYC, Intel Xeon).", "r²SCAN single point, with a search for lower electronic states, in the DFT code, 5 runs (81 to 82 atoms): 287 to 564 s each on 8 vCPUs (AMD EPYC, Intel Xeon).", "PBEsol stresses of the perfect crystal, for its lattice, in the DFT code (3 atoms): 22 s on 16 vCPUs (AMD EPYC).", "PBEsol single point, with a search for lower electronic states, in the DFT code, 4 runs (81 to 82 atoms): 125 to 263 s each on 8 vCPUs (AMD EPYC, Intel Xeon).", "RPBE stresses of the perfect crystal, for its lattice, in the DFT code (3 atoms): 25 s on 16 vCPUs (AMD EPYC).", "RPBE single point, with a search for lower electronic states, in the DFT code, 4 runs (81 to 82 atoms): 126 to 252 s each on 8 vCPUs (AMD EPYC).", "r²SCAN single point, with a search for lower electronic states, in the DFT code, 7 runs (135 to 136 atoms): 572 to 726 s each on 16 vCPUs (AMD EPYC).", "PBEsol single point, with a search for lower electronic states, in the DFT code, 2 runs (135 to 136 atoms): 318 to 356 s each on 16 vCPUs (AMD EPYC).", "RPBE single point, with a search for lower electronic states, in the DFT code, 2 runs (135 to 136 atoms): 316 to 429 s each on 16 vCPUs (AMD EPYC, Intel Xeon).", "r²SCAN relaxation, 4 runs (135 to 136 atoms): 909 to 2,493 s each on 16 vCPUs (AMD EPYC).", "r²SCAN relaxation, 3 runs (135 to 136 atoms): 46 to 56 s each on one H200.", "r²SCAN single point, with a search for lower electronic states, in the DFT code, 3 runs (135 to 136 atoms): 124 to 134 s each on one H200.", "r²SCAN single point, with a search for lower electronic states, in the DFT code, in which at least one calculation stopped for want of memory, 2 runs (136 atoms): 3,027 to 3,242 s each on 16 vCPUs (AMD EPYC).", "PBEsol single point, with a search for lower electronic states, in the DFT code, 3 runs (135 to 136 atoms): 50 to 60 s each on one H200.", "RPBE single point, with a search for lower electronic states, in the DFT code, 3 runs (135 to 136 atoms): 47 to 64 s each on one H200.", "r²SCAN relaxation (433 atoms): 19 s on one H100.", "r²SCAN single point, with a search for lower electronic states, in the DFT code, 2 runs (432 to 433 atoms): 78 to 108 s each on one H100.", "PBEsol single point, with a search for lower electronic states, in the DFT code, 2 runs (432 to 433 atoms): 27 to 39 s each on one H100.", "RPBE single point, with a search for lower electronic states, in the DFT code, 2 runs (432 to 433 atoms): 27 to 43 s each on one H100."]}